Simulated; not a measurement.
{"formula": "WCrIr6", "space_group": "P4/mmm", "property": "orbital make-up of the electronic states", "method": {"name": "r²SCAN, with Löwdin's projections of the states", "program": "our DFT code", "known_error": "In our tests on 61 crystals, our DFT code and VASP agreed within 0.05 eV on a centre and 1 point on a share nine times in ten, but another choice of orbitals often changes a share by 10 to 60% of itself, and typically moves a centre by 0.1 eV, or by 0.3 for an early metal's d and 0.7 for a metal's p."}, "notes": ["Our DFT code projects the states on free atoms' orbitals, made orthogonal by Löwdin's method, and our own script averages over energy, so counts and shares are approximate.", "A shell's centre is the mean energy of the middle 80% of its filled states, over all its element's atoms, and its marks are the means around their 10% and 90% points. Its count includes its share of the bonds, so a formally empty shell has one too.", "Energies are from the Fermi level, and states are counted down to −12 eV, or −17 for W 5d and Cr 3d. A shell may have gaps between its marks, so its centre is a mean and needn't be a level. Weight in a distant band can pull a mark far out, and the centre too.", "Densities of states are of both spins, and are converged to about 5%, except beside narrow peaks and in dips. Those at the Fermi level are averaged over about 0.1 eV, so beside a steep edge they take in its tail.", "The rest of the states lies in shells that aren't named, such as most elements' outer s, or in no orbital, as between the atoms. Most metals' empty p shells aren't projected on, so their neighbours' counts and shares take in part of that weight.", "These states are calculated without spin–orbit coupling, which would split Ir 5d and W 5d.", "The remaining notes are on the crystal's structure and ground state.", "r²SCAN puts the magnetic metals Cr, Fe and Co too low in energy beside many of their compounds, so one that has been made can seem unstable, most of all where that element is among its competing phases.", "r²SCAN can give a metal moments that are too large, or that the real one lacks, and can choose the wrong order."], "structure": {"cell": {"a": 5.435, "c": 3.843}, "sites": [["W", "1a", 0, 0, 0], ["Cr", "1c", 0.5, 0.5, 0], ["Ir", "2f", 0, 0.5, 0], ["Ir", "4k", 0.2496, 0.2496, 0.5]], "relaxed_in": "r²SCAN", "starting_structure": "a calculated one from the Alexandria database"}, "values": {"filled_shells": {"W 5d": {"electrons_per_atom": 4.8, "centre_eV": -3.96, "lower_mark_eV": -6.9, "upper_mark_eV": -1.0}, "Cr 3d": {"electrons_per_atom": 4.9, "centre_eV": -2.41, "lower_mark_eV": -5.6, "upper_mark_eV": -0.5}, "Ir 5d": {"electrons_per_atom": 7.9, "centre_eV": -3.77, "lower_mark_eV": -6.5, "upper_mark_eV": -1.1}}, "states_at_the_fermi_level_per_eV_per_atom": 0.55, "mean_states_per_eV_per_atom_in_ranges_from_the_fermi_level": {"−1.5 to 0 eV": 0.88, "−0.3 to 0 eV": 0.6, "0 to 0.3 eV": 0.58, "0 to 1.5 eV": 0.7}, "shares_at_the_fermi_level_percent": {"Ir 5d": 63, "Cr 3d": 21, "W 5d": 8, "the rest": 7}, "states_at_the_fermi_level_per_eV_per_atom_of_its_element": {"W 5d": 0.35, "Cr 3d": 0.93, "Ir 5d": 0.46}}, "ground_state": {"method": "r²SCAN", "program": "our DFT code", "energy_above_hull_meV_per_atom": 2, "magnetic_order": "ferromagnetic"}, "notes_on_the_results": {"notes": ["Within 1.5 eV of the Fermi level the density of states, per eV and atom and averaged over about 0.1 eV, is highest (1.27) at the lower end of that range. Within 1.5 eV of the Fermi level it is lowest (0.54) at +0.05 eV."]}, "run_times": {"this_property": ["Our DFT code, r²SCAN single point with density of states (8 atoms, 441 k-points, 2,448-point k-mesh for the density of states, spin-polarised): 25 s on 16 vCPUs (AMD EPYC)."]}}